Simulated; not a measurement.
{"formula": "CaCO3", "space_group": "P-1", "property": "electric field gradients and quadrupole couplings", "method": {"name": "r²SCAN", "program": "dft", "known_error": "In our tests on 74 crystals, 83 quadrupole couplings of various elements lay typically 10% from the measured ones, and within 25% four times in five, though small ones can be far off."}, "notes": ["The gradients are for atoms at rest. Vzz is the tensor's principal value of largest size. A coupling is the size of eQVzz/h, for the isotope's tabulated quadrupole moment Q (Stone, IAEA, INDC(NDS)-0833, 2021). A site's number counts its element's sites in the structure's order.", "The remaining notes are on the crystal's structure and ground state.", "The gap in r²SCAN is typically 20 to 30% too narrow, by our tests."], "caution": "Some of these results are doubtful; see the notes after them.", "structure": {"cell": {"a": 6.211, "b": 6.416, "c": 6.429, "alpha": 94.12, "beta": 105.74, "gamma": 106.44}, "sites": [["Ca", "2i", 0.0409, 0.2642, 0.3273], ["Ca", "2i", 0.4521, 0.8081, 0.222], ["C", "2i", 0.0105, 0.2408, 0.7767], ["C", "2i", 0.4795, 0.2691, 0.2649], ["O", "2i", 0.0431, 0.7717, 0.0467], ["O", "2i", 0.0837, 0.6494, 0.3629], ["O", "2i", 0.1422, 0.1372, 0.7227], ["O", "2i", 0.3802, 0.1372, 0.3802], ["O", "2i", 0.389, 0.7958, 0.8329], ["O", "2i", 0.438, 0.45, 0.2477]], "relaxed_in": "r²SCAN", "starting_structure": "a calculated one from the Materials Project"}, "values": {"sites": {"Ca1": {"Vzz_1e21_V_per_m2": 2.01, "asymmetry": 0.71, "isotope": "43Ca", "quadrupole_coupling_size_MHz": 1.98, "highest_NQR_line_MHz": 0.402}, "Ca2": {"Vzz_1e21_V_per_m2": -1.38, "asymmetry": 0.36, "isotope": "43Ca", "quadrupole_coupling_size_MHz": 1.37, "highest_NQR_line_MHz": 0.289}, "C1": {"Vzz_1e21_V_per_m2": 3.09, "asymmetry": 0.12}, "C2": {"Vzz_1e21_V_per_m2": 3.06, "asymmetry": 0.13}, "O1": {"Vzz_1e21_V_per_m2": -12.2, "asymmetry": 0.94, "Vzz_axis": "at 89° to its shortest bond (to C)", "isotope": "17O", "quadrupole_coupling_size_MHz": 7.54, "highest_NQR_line_MHz": 2.01}, "O2": {"Vzz_1e21_V_per_m2": 11.8, "asymmetry": 0.89, "Vzz_axis": "towards a neighbouring C", "isotope": "17O", "quadrupole_coupling_size_MHz": 7.31, "highest_NQR_line_MHz": 1.97}, "O3": {"Vzz_1e21_V_per_m2": 12.3, "asymmetry": 0.88, "Vzz_axis": "towards a neighbouring C", "isotope": "17O", "quadrupole_coupling_size_MHz": 7.59, "highest_NQR_line_MHz": 2.05}, "O4": {"Vzz_1e21_V_per_m2": 11.9, "asymmetry": 0.82, "Vzz_axis": "towards a neighbouring C", "isotope": "17O", "quadrupole_coupling_size_MHz": 7.39, "highest_NQR_line_MHz": 2.01}, "O5": {"Vzz_1e21_V_per_m2": 12.0, "asymmetry": 0.86, "Vzz_axis": "towards a neighbouring C", "isotope": "17O", "quadrupole_coupling_size_MHz": 7.45, "highest_NQR_line_MHz": 2.02}, "O6": {"Vzz_1e21_V_per_m2": -12.1, "asymmetry": 0.9, "Vzz_axis": "at 89° to its shortest bond (to C)", "isotope": "17O", "quadrupole_coupling_size_MHz": 7.5, "highest_NQR_line_MHz": 2.02}}}, "ground_state": {"method": "r²SCAN", "program": "dft", "energy_above_hull_meV_per_atom": 0, "magnetic_order": "none"}, "notes_on_the_results": {"notes": ["By Löwdin's projections, O1's p orbital along the axis of Vzz holds 1.82 electrons, and the two across it 1.53 each on average; O3's p orbital along the axis of Vzz holds 1.43 electrons, and the two across it 1.73 each on average; O6's p orbital along the axis of Vzz holds 1.82 electrons, and the two across it 1.53 each on average. These counts move charge from anions to cations, so they compare only between sites with like neighbours, and to about 0.03 electron. In our tests such counts followed large changes of a gradient, but not always those of about 10%.", "Where the asymmetry is near 1, Vzz's sign and axis say little."]}, "run_times": {"this_property": ["r²SCAN single point with electric field gradients (20 atoms, 180 k-points): 10 s on 16 vCPUs (AMD EPYC).", "r²SCAN single point (20 atoms, 180 k-points): 15 s on 16 vCPUs (AMD EPYC).", "Together these used 6.7 vCPU-minutes."]}}